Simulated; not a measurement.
{"formula": "TlMnSnBr5", "space_group": "C2/c", "property": "altermagnetism and spin splitting", "method": {"name": "r²SCAN+U+rVV10 (U = 1.7 eV on Mn)", "program": "dft", "known_error": "Its classing of a given order agreed with a second analysis for all 137 antiferromagnets in our tests, so it is as sure as the calculated order and structure."}, "notes": ["These values belong to the calculated collinear order, which may well not be the real one, and another order would have others.", "The values leave out spin–orbit coupling.", "The remaining notes are on the crystal's structure and ground state.", "In our tests on five chlorides and bromides, the gap in r²SCAN with a U was up to 1.5 eV too narrow.", "With spin–orbit coupling a gap in r²SCAN+U+rVV10 is usually too narrow, so it needn't be nearer the real one than the gap without.", "r²SCAN+U+rVV10 can choose the wrong magnetic order, or give one to a crystal that really has none."], "structure": {"cell": {"a": 9.339, "b": 12.698, "c": 10.143, "beta": 112.72}, "sites": [["Tl", "4e", 0, 0.3565, 0.25], ["Mn", "4e", 0, 0.6808, 0.25], ["Sn", "4a", 0, 0, 0], ["Br", "4e", 0, 0.1045, 0.25], ["Br", "8f", 0.133, 0.2099, 0.6253], ["Br", "8f", 0.1751, 0.4304, 0.9567]], "relaxed_in": "r²SCAN+U+rVV10 (U = 1.7 eV on Mn)", "starting_structure": "a calculated one from the Alexandria database"}, "values": {"is_altermagnet": false, "largest_spin_moment_within_a_sphere_μB": 4.42}, "ground_state": {"method": "r²SCAN+U+rVV10", "program": "dft", "energy_above_hull_meV_per_atom": 88, "magnetic_order": "antiferromagnetic"}, "notes_on_the_results": {"notes": ["In the calculated order, spins are opposed in all of the Mn–Mn pairs at 5.69 Å and in all at 6.84 Å. The real crystal's pattern can be another.", "It isn't an altermagnet, since an inversion takes one spin's atoms to the other's, which makes the two spins' bands the same at every k-point. None of the orders that were searched is one."]}}